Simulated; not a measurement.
{"formula": "VO", "space_group": "Pmmn", "property": "relaxed structure and ground state", "method": {"name": "HSEsol", "program": "dft", "in_general": "The crystal is relaxed with density functional theory in a plane-wave PAW code, using HSEsol, a hybrid of PBEsol with a quarter of exact exchange at short range, with spin. DFT starts from a learned potential's guess (PET-MAD or PET-OMat) where that lies near the starting structure, and from the starting structure too where the guess goes far. A few collinear magnetic orders are tried wherever a moment survives, and the relaxation keeps the starting symmetry unless such an order lowers it. All this is at 0 K, for perfectly ordered crystals, without zero-point energy, spin–orbit coupling, a Hubbard U or long-range dispersion forces. Here r²SCAN relaxes each crystal first and searches its magnetic orders. HSEsol then relaxes it again on a coarser k-mesh, and its energy is corrected to the usual mesh by the change that r²SCAN shows between the two. In HSE06, where we tested it, that leaves an error of about 2 meV per atom in an insulator, and up to 20 in a metal. Where both functionals give a crystal no moments and a gap of over 0.15 eV, and r²SCAN shows that the coarser mesh displaces its structure, that is corrected in the same way.", "caveats": ["HSEsol keeps HSE06's screening length, which HSE06's authors chose partly by its agreement with 13 solids' measured band gaps, and this crystal may have been among them.", "Real VO has many of both its V and its O sites empty. This is the ideal structure, with none empty."]}, "values": {"volume_Å3_per_atom": 9.49, "density_g_per_cm3": 5.85, "formation_energy_eV_per_atom": -2.496, "band_gap_eV": 3.12, "least_direct_gap_eV": 3.3, "magnetic_order": "antiferromagnetic", "net_spin_moment_μB_per_formula_unit": 0.0, "largest_atomic_spin_moment_μB": 2.09}, "structure": {"origin_choice": 2, "cell": {"a": 3.114, "b": 4.217, "c": 2.892}, "sites": [["V", "2a", 0.25, 0.25, 0.2083], ["O", "2b", 0.25, 0.75, 0.2875]], "relaxed_in": "HSEsol", "starting_structure": "a calculated one from the Materials Project", "before_relaxation": {"space_group": "Fm-3m", "cell": {"a": 4.419}, "sites": [["V", "4a", 0, 0, 0], ["O", "4b", 0.5, 0.5, 0.5]]}}, "notes_on_the_results": {"notes": ["Relaxed VO: space group Pmmn, 4 atoms in the primitive cell, 9.49 Å³ per atom, 5.85 g/cm³", "The crystal began in space group Fm-3m with 2 atoms in the primitive cell, and lost some of that symmetry.", "Neighbours: V has 6 O (4 at 2.12 and 2 at 2.13 Å) [VO₆ octahedron, angles 86 to 95°]. O has 6 V (4 at 2.12 and 2 at 2.13 Å). The shortest V–V distance is 2.88 Å.", "Formation energy: −2.496 eV per atom, from bcc V (space group Im-3m, ferromagnetic in the lowest state that our search found in HSEsol, unlike the real metal) and O₂ molecules.", "Magnetism: antiferromagnetic, with no net moment. Spins are opposed in all of the V–V pairs at 2.89 Å and in none at 3.12 Å. The spins form (001) layers 1.2 to 1.7 Å apart, two up and two down. The pairs that O bridges at over 140° are V–O–V at 4.22 Å (168°), all parallel; and V–O–V at 4.25 Å (180°), all opposed. The moments within atomic spheres, whose radii are about 0.4 of each atom's shortest bond and so grow with it, are V ±2.09 μB. r²SCAN searched the magnetic orders from nine collinear starts, and its best with opposed spins was then relaxed in HSEsol, as were parallel spins. In HSEsol it lies 420 meV per V below them. In r²SCAN itself, the best order with opposed spins lies 455 meV per V below parallel spins.", "r²SCAN had relaxed the crystal to 9.72 Å³ per atom.", "Band gap (HSEsol): 3.12 eV, indirect. The least direct gap is 3.30 eV. That is in the zone of the magnetic cell, which is twice as large as the crystal's primitive cell and folds its bands. On this structure r²SCAN's gap is 1.49 eV, and its least direct gap is 1.84 eV."]}, "run_times": {"this_calculation": ["The learned potential PET-OMat, first guess at the structure, which DFT may not use (2 atoms): 6 s on 4 vCPUs (AMD EPYC).", "r²SCAN single point, 19 runs: from 1 s (2 atoms, 10×10×10 k-mesh, light settings) to 36 s (8 atoms, 432 k-points, spin-polarised) on 4 vCPUs (Intel Xeon), summing to 2.8 min.", "r²SCAN relaxation, 8 runs (spin-polarised): from 3 s (4 atoms, 196 k-points, 2 steps) to 44 s (2 atoms, 21×21×21 k-mesh, 5 steps) on 4 vCPUs (Intel Xeon), summing to 2.1 min.", "r²SCAN relaxation, 3 runs (8 atoms, spin-polarised): from 9 s (432 k-points, 3 steps) to 21 s (120 k-points, 7 steps) on 16 vCPUs (AMD EPYC), summing to 41 s.", "HSEsol single point, 4 runs (spin-polarised): from 6 s (2 atoms, 432 k-points) to 37 s (8 atoms, 108 k-points) on 16 vCPUs, summing to 83 s.", "PBEsol+U single point, 2 runs (spin-polarised): 1 s (2 atoms, 5×5×5 k-mesh) and 5 s (8 atoms, 32 k-points) on 4 vCPUs (Intel Xeon).", "HSEsol relaxation, 2 runs (spin-polarised): 25 s (2 atoms, 432 k-points, 4 steps) and 2.2 min (8 atoms, 108 k-points, 5 steps) on 16 vCPUs (AMD EPYC).", "r²SCAN single point with band energies (8 atoms, 490 k-points, bands at 151 k-points, spin-polarised): 14 s on 16 vCPUs (Intel Xeon).", "r²SCAN single point with band energies, 2 runs (8 atoms, 490 k-points, spin-polarised): 20 s (bands at 17 k-points) and 41 s (bands at 52 k-points) on 4 vCPUs (Intel Xeon).", "HSEsol single point with band energies (8 atoms, 108 k-points, bands at 6 k-points, spin-polarised): 52 s on 16 vCPUs (Intel Xeon).", "Together these used 2.0 vCPU-hours."]}}